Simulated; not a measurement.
{"formula": "C13H23BrO", "space_group": "P2_1", "property": "effective masses", "method": {"name": "r²SCAN+rVV10 without spin–orbit coupling or phonons, as the bare bands' conductivity masses, averaged over each edge's carriers at 300 K", "program": "The DFT code and BoltzTraP2 26.3.1"}, "notes": ["A carrier's mass is the harmonic mean over directions.", "The distance to the next band is the least at one k-point, among the states within 0.1 eV of the edge.", "A density-of-states mass gives the effective density of states at 300 K, and can lie under the conductivity mass where a band isn't parabolic.", "Values are capped at 50 mₑ. A heavier mass is only rough, and the interpolation's noise can make it far too light.", "Coordinates of k are in the reciprocal axes of the conventional cell.", "The remaining notes are on the crystal's structure and ground state.", "In a crystal of molecules, the gap in r²SCAN+rVV10 was typically 35 to 45% narrower than by G₀W₀ in our tests."], "caution": "Some of these results are doubtful; see the notes after them.", "structure": {"cell": {"a": 6.524, "b": 7.87, "c": 12.064, "beta": 96.72}, "sites": [["C", "2a", 0.0249, -0.0016, 0.1822], ["C", "2a", 0.0302, 0.8823, 0.2837], ["C", "2a", 0.0444, 0.9881, 0.3904], ["C", "2a", 0.1577, 0.266, 0.7264], ["C", "2a", 0.181, 0.2372, 0.0858], ["C", "2a", 0.2059, 0.1239, 0.1896], ["C", "2a", 0.2082, 0.231, 0.2967], ["C", "2a", 0.2244, 0.1127, 0.398], ["C", "2a", 0.3179, 0.5, 0.3996], ["C", "2a", 0.3243, 0.388, 0.0889], ["C", "2a", 0.3391, 0.4836, 0.198], ["C", "2a", 0.3668, 0.3789, 0.3067], ["C", "2a", 0.4097, 0.8187, 0.6641], ["H", "2a", 0.0279, 0.9217, 0.1063], ["H", "2a", 0.0251, 0.2919, 0.0794], ["H", "2a", 0.0594, 0.9034, 0.4631], ["H", "2a", 0.055, 0.2917, 0.29], ["H", "2a", 0.1006, 0.5583, 0.6078], ["H", "2a", 0.1208, 0.5694, 0.8273], ["H", "2a", 0.1539, 0.1818, 0.6541], ["H", "2a", 0.1661, 0.186, 0.8011], ["H", "2a", 0.1706, 0.8052, 0.2872], ["H", "2a", 0.1569, 0.5416, 0.3874], ["H", "2a", 0.1886, 0.1606, 0.0107], ["H", "2a", 0.1895, 0.5494, 0.1947], ["H", "2a", 0.2288, 0.1872, 0.4747], ["H", "2a", 0.3001, 0.3408, 0.7309], ["H", "2a", 0.2796, 0.4736, 0.0194], ["H", "2a", 0.305, 0.9273, 0.6632], ["H", "2a", 0.3464, 0.4405, 0.4816], ["H", "2a", 0.3694, 0.0421, 0.4025], ["H", "2a", 0.3649, 0.7245, 0.7225], ["H", "2a", 0.3977, 0.9677, 0.1284], ["H", "2a", 0.3899, 0.7628, 0.5806], ["H", "2a", 0.4162, 0.6128, 0.4008], ["H", "2a", 0.4559, 0.5836, 0.2003], ["O", "2a", 0.3963, 0.0314, 0.1971], ["Br", "2a", 0.3949, 0.8188, 0.9507]], "relaxed_in": "r²SCAN+rVV10", "starting_structure": "a measured one from the Crystallography Open Database"}, "values": {"electron_mass_mₑ": 2.0, "electron_masses_by_direction_mₑ": {"along a": 0.68, "along b": 33, "normal to the ab plane": "over 50"}, "electron_density_of_states_mass_mₑ": 7.4, "effective_density_of_conduction_states_at_300_K_per_cm3": 5.1e+20, "conduction_bottom_at": "zone-boundary point k = (0, 0, 0.5)", "distance_to_the_next_conduction_band_eV": 0.0, "hole_mass_mₑ": 30, "hole_masses_by_direction_mₑ": {"along b": 15, "at 9° from a": 38, "at 9° from the normal to the ab plane": "over 50"}, "hole_density_of_states_mass_mₑ": 16, "effective_density_of_valence_states_at_300_K_per_cm3": 1.6e+21, "valence_top_at": "Γ", "distance_to_the_next_valence_band_eV": 0.0}, "ground_state": {"method": "r²SCAN+rVV10", "program": "dft", "energy_above_hull_meV_per_atom": 73, "magnetic_order": "none"}, "notes_on_the_results": {"notes": ["The conduction band comes within 0.02 eV of its bottom at Γ too.", "Electrons, whose edge lies at the zone-boundary point k = (0, 0, 0.5): 0.68 mₑ along a, 33.3 along b and 8200 normal to the ab plane, with a harmonic mean of 2.00. Their band comes within 0.02 eV of that edge at Γ, where the gap counts as direct. Their density-of-states mass, with all bands and valleys, is 7.43 mₑ. At the edge's own wavevector, the next band lies 0.04 eV higher. Among the states within 0.1 eV of the edge, that vertical distance falls to zero.", "Holes, whose edge lies at Γ: 14.9 mₑ along b, 37.7 at 9° from a and 210 at 9° from the normal to the ab plane, with a harmonic mean of 30.4. Their density-of-states mass, with all bands and valleys, is 16.2 mₑ. At the edge's own wavevector, the next band lies 0.04 eV lower. Among the states within 0.1 eV of the edge, that vertical distance falls to zero.", "HSE06 puts the valence top at zone-boundary point k = (0, 0, 0.5), so the holes' masses may differ from these.", "The remaining notes are on the crystal's structure and ground state.", "Its volume ends 6% smaller than in the measured structure from which it began. The calculation leaves out thermal and zero-point expansion."], "on_the_method": {"known_error": "We have no test on crystals of molecules or on bands as narrow as its holes', whose masses depend strongly on the functional, and whose real carriers often hop as small polarons."}}, "run_times": {"this_property": ["r²SCAN+rVV10 single point with band energies, 7 runs (76 atoms, 16 k-points): from 6 s (bands at 1 k-point) to 4.4 min (bands at 320 k-points) on 16 vCPUs, summing to 11 min.", "BoltzTraP2, band interpolation and Boltzmann transport (76 atoms, 5 bands, 681 irreducible k-points): 17 s on 4 vCPUs (AMD EPYC).", "Together these used 2.9 vCPU-hours."]}}